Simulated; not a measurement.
{"formula": "CaAsP2", "space_group": "P-1", "property": "quasiparticle band gap", "method": {"name": "G₀W₀ from HSE06, without phonons or spin–orbit coupling", "program": "dft", "known_error": "In our tests on six crystals whose gaps in r²SCAN are too narrow to start from, G₀W₀ from HSE06 without spin–orbit coupling was 0.1 to 0.5 eV wider than the measured gap."}, "notes": ["The DFT code gives the quasiparticle levels, and our own scripts extrapolate them in plane waves and k-points and interpolate them onto a denser mesh of k-points.", "Coordinates of k are in the reciprocal axes of the conventional cell."], "caution": "The crystal's structure or ground state is in some doubt; see the notes after the results.", "structure": {"cell": {"a": 5.667, "b": 5.746, "c": 5.797, "alpha": 69.44, "beta": 79.84, "gamma": 75.61}, "sites": [["Ca", "2i", 0.1826, 0.1389, 0.1477], ["As", "2i", 0.3597, 0.6883, 0.8885], ["P", "2i", 0.0972, 0.302, 0.5975], ["P", "2i", 0.4883, 0.3042, 0.513]], "relaxed_in": "r²SCAN", "starting_structure": "a calculated one, made by putting other elements into a structure from the Materials Project or the Crystallography Open Database and relaxing it with the learned potential PET-OMat"}, "values": {"band_gap_eV": 0.56, "gap_type": "direct", "valence_top_at": "zone-boundary point k = (0, 0.5, 0)", "conduction_bottom_at": "zone-boundary point k = (0, 0.5, 0)", "least_direct_gap_eV": 0.56, "numerical_error_eV": 0.07, "quasiparticle_weight_at_valence_top": 0.76, "quasiparticle_weight_at_conduction_bottom": 0.77, "gap_between_the_same_states_in_HSE06_eV": 0.36, "gap_between_the_same_states_with_bare_exchange_eV": 4.8}, "ground_state": {"method": "r²SCAN", "program": "dft", "energy_above_hull_meV_per_atom": 9, "band_gap_eV": 0.0, "magnetic_order": "none"}, "notes_on_the_results": {"notes": ["On 96 k-points, with the screening and the empty bands cut off at 100 eV, G₀W₀'s gap is an unconverged 0.54 eV. Extrapolating the mesh, from 36 and 96 points, changes that by −0.03 eV. Extrapolating the basis, by runs with harder PAW files and cutoffs of up to 260 eV on a coarser mesh, and by a remainder that is fitted to higher cutoffs in small cells, changes it by +0.05 eV. The numerical error is about ±0.07 eV, mostly from the basis.", "The remaining notes are on the crystal's structure and ground state.", "The ground state's bands, in r²SCAN, touch or overlap only slightly, and that functional can close a real gap."]}, "run_times": {"this_property": ["G₀W₀@HSE06 quasiparticle energies with their ground state, 4 runs (8 atoms): from 19 s (4 k-points, 855 bands, 165 eV screening cutoff) to 42 s (4 k-points, 1,657 bands, 260 eV screening cutoff) on 16 vCPUs (Intel Xeon), summing to 2.0 min.", "G₀W₀@HSE06 quasiparticle energies with their ground state (8 atoms, 96 k-points, 422 bands, 100 eV screening cutoff): 49 s on 60 vCPUs (Intel Xeon).", "G₀W₀@HSE06 quasiparticle energies with their ground state (8 atoms, 4 k-points, 422 bands, 100 eV screening cutoff): 14 s on 4 vCPUs (Intel Xeon).", "r²SCAN single point with band energies (8 atoms, 144 k-points, bands at 56 k-points): 13 s on 4 vCPUs (Intel Xeon).", "Together these used 83 vCPU-minutes."]}}